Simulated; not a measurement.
{"formula": "CrCoAlB2", "space_group": "Amm2", "property": "magnetic ground state among collinear orders", "method": {"name": "r²SCAN", "program": "dft", "known_error": "On metals of V to Ni other than oxides and halides in our tests, it told rightly whether a magnet has a net moment or is an antiferromagnet in 82 of 96, made strong magnets' net moments 14% too large on average, and gave moments to 13 of 22 that have no magnetic order. Its competing phases and elements may have used any of our builds. Put on one zero, their energies agreed within 0.13 meV per atom in nine of ten, but about one magnetic run in fifty ended in another state."}, "notes": ["The moments are spins alone, and a site's is that within a sphere whose radius is about 0.4 of its atom's shortest bond.", "r²SCAN puts the magnetic metals Cr, Fe and Co too low in energy beside many of their compounds, so one that has been made can seem unstable, most of all where that element is among its competing phases.", "Plain r²SCAN's moments in the antiferromagnetic metals that we tested were about right where the measured ones are large, but 1 to 2 μB too high where those are about 2 μB or less. Plain r²SCAN also gives moments, small or large, to many metals that have no magnetic order."], "caution": "Some of these results are doubtful; see the notes after them.", "values": {"magnetic_order": "antiferromagnetic", "kind_of_order_is_decided_in_this_method": true, "net_moment_μB_per_formula_unit": 0.0, "site_moments_μB": {"Cr": [0.89, -0.89], "Co": [0.79, -0.79]}, "list_of_orders": [{"order": "parallel spins (1.2 μB on Co)", "energy_meV_per_magnetic_atom": 0}, {"order": "spins opposed in none of the Co–Cr pairs at 2.72 Å, half of the Cr–Cr pairs at 2.89 Å, half of the Co–Co pairs at 2.89 Å and none of the Co–Cr pairs at 3.22 Å (1.1 μB on Co)", "energy_meV_per_magnetic_atom": 0.6}, {"order": "spins opposed in none of the Co–Cr pairs at 2.72 Å, half of the Cr–Cr pairs at 2.89 Å, half of the Co–Co pairs at 2.89 Å and all of the Co–Cr pairs at 3.22 Å (0.2 μB on Cr and 1.1 μB on Co)", "energy_meV_per_magnetic_atom": 0.7}, {"order": "the ground state's order (spins opposed in half of the Co–Cr pairs at 2.72 Å, all of the Cr–Cr pairs at 2.89 Å, all of the Co–Co pairs at 2.89 Å and none of the Co–Cr pairs at 3.22 Å)", "energy_meV_per_magnetic_atom": 23}, {"order": "spins opposed in all of the Co–Cr pairs at 2.72 Å, none of the Cr–Cr pairs at 2.89 Å, none of the Co–Co pairs at 2.89 Å and none of the Co–Cr pairs at 3.22 Å (1.0 μB on Co)", "energy_meV_per_magnetic_atom": 36}]}, "structure": {"cell": {"a": 2.916, "b": 2.888, "c": 10.992}, "sites": [["Cr", "2a", 0, 0, 0], ["Co", "2a", 0, 0, 0.3003], ["Al", "2b", 0.5, 0, 0.6522], ["B", "2b", 0.5, 0, 0.4433], ["B", "2b", 0.5, 0, 0.8551]], "relaxed_in": "r²SCAN", "starting_structure": "a calculated one from the Open Quantum Materials Database"}, "ground_state": {"method": "r²SCAN", "program": "dft", "energy_above_hull_meV_per_atom": 111}, "notes_on_the_results": {"notes": ["By their coarse meshes of k-points, the list's energies can be several meV off.", "Spins are opposed in half of the Co–Cr pairs at 2.63 Å and in all of the Co–Co pairs at 2.89 Å.", "This is the lowest state found from 18 collinear starts. The list's distances and energies, per Cr or Co atom, are from rougher runs with fewer k-points, on the structure relaxed from parallel spins. With the two compared states relaxed and with the full k-points, this state lies 9.3 meV per Cr or Co atom below parallel spins. The list leaves out further states, from +11.3 up.", "This order ends lower than in the list, after a relaxation that strains the crystal by up to 1.0% and shifts atoms by up to 0.07 Å."]}}